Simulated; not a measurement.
{"formula": "Y4In", "space_group": "C2/m", "property": "plasma frequency and Fermi velocity", "method": {"name": "r²SCAN", "program": "The DFT code and BoltzTraP2 26.3.1", "known_error": "In our tests on 28 metals, its plasma frequencies missed the measured ones by 13% in the median and were mostly too high, most of all in the magnets Fe and FeSn, at 1.7 and 2.6 times the measured."}, "notes": ["BoltzTraP2 interpolated the bands from 1504 irreducible k-points. The sums over the Fermi surface are at 300 K, without spin–orbit coupling. The plasma frequency is Drude's, unscreened. All electrons are taken to have one mean free path λ, which isn't calculated. Correlations that make electrons heavier are left out.", "These are the figures of the magnetic order that is given, and can change much with that order.", "The remaining notes are on the crystal's structure and ground state.", "r²SCAN can give a metal moments that are too large, or that the real one lacks, and can choose the wrong order."], "structure": {"cell": {"a": 17.95, "b": 4.902, "c": 6.937, "beta": 100.94}, "sites": [["Y", "2a", 0, 0, 0], ["Y", "2c", 0, 0, 0.5], ["Y", "4i", 0.1928, 0, 0.0986], ["Y", "4i", 0.2017, 0, 0.6005], ["Y", "4i", 0.4003, 0, 0.2074], ["In", "4i", 0.4024, 0, 0.7024]], "relaxed_in": "r²SCAN", "starting_structure": "a calculated one from the Alexandria database"}, "values": {"plasma_frequency_eV": 1.77, "rms_fermi_velocity_1e5_m_per_s": 2.2, "resistivity_times_mean_free_path_1e-16_ohm_m2": 37.4, "lowest_plasma_frequency_eV": 1.48, "highest_plasma_frequency_eV": 1.94, "resistivity_times_mean_free_path_along_best_axis_1e-16_ohm_m2": 31.2, "resistivity_times_mean_free_path_along_worst_axis_1e-16_ohm_m2": 52.1, "spin_polarisation_of_current_percent": 38}, "ground_state": {"method": "r²SCAN", "program": "dft", "energy_above_hull_meV_per_atom": 71, "magnetic_order": "ferromagnetic"}, "notes_on_the_results": {"notes": ["The plasma frequency is 1.94 eV normal to the ab plane, 1.87 along b and 1.48 along a, with a root mean square of 1.77.", "The resistivity times λ is 31.2 × 10⁻¹⁶ Ω m² normal to the ab plane, 34.5 along b and 52.1 along a, with a harmonic mean of 37.4.", "The mean plasma frequency is 1.47 eV for the majority spin and 0.99 eV for the minority spin, which add in squares. In these sums the two spins have 0.56 and 0.19 states per eV and atom, with root-mean-square velocities of 2.10 and 2.46 × 10⁵ m/s. With one relaxation time, the current's spin polarisation is 38%, in favour of the majority spin."]}, "run_times": {"this_property": ["r²SCAN single point with band energies, 8 runs (10 atoms, 384 k-points, spin-polarised): from 49 s (bands at 205 k-points) to 83 s (bands at 752 k-points) on 16 vCPUs (AMD EPYC), summing to 9.2 min.", "BoltzTraP2, band interpolation and Boltzmann transport, 4 runs (10 atoms): from 3 s (15 bands, 82 irreducible k-points) to 11 s (17 bands, 1,504 irreducible k-points) on 4 vCPUs (Intel Xeon), summing to 22 s.", "Together these used 2.5 vCPU-hours."]}}